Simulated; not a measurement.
{"formula": "PaTcIn", "space_group": "C2/m", "property": "electric field gradients and quadrupole couplings", "method": {"name": "r²SCAN", "program": "dft", "known_error": "In our tests on 74 crystals, 83 quadrupole couplings of various elements lay typically 10% from the measured ones, and within 25% four times in five, though small ones can be far off."}, "notes": ["The gradients are for atoms at rest. Vzz is the tensor's principal value of largest size. A coupling is the size of eQVzz/h, for the isotope's tabulated quadrupole moment Q (Stone, IAEA, INDC(NDS)-0833, 2021).", "Spin–orbit coupling is left out, which can move the gradients at and beside Pa and In. In our tests it moved some heavy elements' by next to nothing, and Bi's in Bi₂Se₃ by over half.", "The remaining notes are on the crystal's structure and ground state.", "Few compounds of Pa have been made, so a missing competing phase is likelier than usual.", "DFT can miss strong correlation in the 5f bands of protactinium, so the real states at the Fermi level may be quite different."], "caution": "Some of these results are doubtful; see the notes after them.", "structure": {"cell": {"a": 11.401, "b": 4.919, "c": 4.897, "beta": 105.19}, "sites": [["Pa", "4i", 0.1341, 0, 0.3231], ["Tc", "4i", 0.1905, 0, 0.8179], ["In", "4i", 0.4236, 0, 0.202]], "relaxed_in": "r²SCAN", "starting_structure": "a calculated one from the Alexandria database"}, "values": {"sites": {"Pa": {"Vzz_1e21_V_per_m2": null}, "Tc": {"Vzz_1e21_V_per_m2": 23.1, "asymmetry": 0.45, "isotope": "99Tc", "quadrupole_coupling_size_MHz": 72.2, "highest_NQR_line_MHz": 11.8}, "In": {"Vzz_1e21_V_per_m2": 10.3, "asymmetry": 0.62, "Vzz_axis": "at 82° to its shortest bond (to Tc)", "isotope": "115In", "quadrupole_coupling_size_MHz": 192, "highest_NQR_line_MHz": 31.1}}}, "ground_state": {"method": "r²SCAN", "program": "dft", "energy_above_hull_meV_per_atom": 0, "magnetic_order": "none"}, "notes_on_the_results": {"notes": ["In 10²¹ V/m², Vzz comes out as +66.5 (asymmetry 0.13) at Pa. That isn't given as a value, since the f shell may be partly filled, and this calculation can't be relied on for which of its orbitals are filled.", "By Löwdin's projections, In's p orbital along the axis of Vzz holds 0.67 electrons, and the two across it 0.75 each on average. These counts move charge from anions to cations, so they compare only between sites with like neighbours, and to about 0.03 electron. In our tests an imbalance of under 0.2 electron followed the gradient poorly.", "At Tc, a coarser mesh of k-points may change the gradient by up to a quarter, or by 0.04 × 10²¹ V/m² where it is small."]}, "run_times": {"this_property": ["r²SCAN single point with electric field gradients, 2 runs (6 atoms): 31 s (1,536 k-points) and 80 s (3,024 k-points) on 16 vCPUs (Intel Xeon).", "r²SCAN single point (6 atoms, 672 k-points): 86 s on 4 vCPUs (Intel Xeon).", "Together these used 35 vCPU-minutes."]}}